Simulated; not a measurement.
{"formula": "YCu6Ge2", "space_group": "P4/mmm", "property": "plasma frequency and Fermi velocity", "method": {"name": "r²SCAN", "program": "The DFT code and BoltzTraP2 26.3.1", "known_error": "In our tests on 28 metals, its plasma frequencies missed the measured ones by 13% in the median and were mostly too high, most of all in the magnets Fe and FeSn, at 1.7 and 2.6 times the measured."}, "notes": ["BoltzTraP2 interpolated the bands from 369 irreducible k-points. The sums over the Fermi surface are at 300 K, without spin–orbit coupling. The plasma frequency is Drude's, unscreened. All electrons are taken to have one mean free path λ, which isn't calculated. Correlations that make electrons heavier are left out."], "structure": {"cell": {"a": 4.033, "c": 7.989}, "sites": [["Y", "1a", 0, 0, 0], ["Cu", "1b", 0, 0, 0.5], ["Cu", "1d", 0.5, 0.5, 0.5], ["Cu", "4i", 0, 0.5, 0.3176], ["Ge", "2h", 0.5, 0.5, 0.1548]], "relaxed_in": "r²SCAN", "starting_structure": "a calculated one from the Alexandria database"}, "values": {"plasma_frequency_eV": 5.65, "rms_fermi_velocity_1e5_m_per_s": 7.17, "resistivity_times_mean_free_path_1e-16_ohm_m2": 11.7, "lowest_plasma_frequency_eV": 5.51, "highest_plasma_frequency_eV": 5.92, "resistivity_times_mean_free_path_along_best_axis_1e-16_ohm_m2": 11.0, "resistivity_times_mean_free_path_along_worst_axis_1e-16_ohm_m2": 12.0}, "ground_state": {"method": "r²SCAN", "program": "dft", "energy_above_hull_meV_per_atom": 56, "magnetic_order": "none"}, "notes_on_the_results": {"notes": ["The plasma frequency is 5.51 eV in the ab plane and 5.92 along c, with a root mean square of 5.65. On their own k-mesh, these sums have 0.34 states per eV and atom at the Fermi level.", "The resistivity times λ is 12.0 × 10⁻¹⁶ Ω m² in the ab plane and 11.0 along c, with a harmonic mean of 11.7."]}, "run_times": {"this_property": ["r²SCAN single point with band energies (9 atoms, 384 k-points, bands at 65 k-points): 19 s on 4 vCPUs (Intel Xeon).", "r²SCAN single point with band energies, 4 runs (9 atoms, 384 k-points): from 9 s (bands at 160 k-points) to 28 s (bands at 320 k-points) on 16 vCPUs (Intel Xeon), summing to 71 s.", "BoltzTraP2, band interpolation and Boltzmann transport, 3 runs (9 atoms, 5 bands): from 10 s (65 irreducible k-points) to 10 s (369 irreducible k-points) on 4 vCPUs (AMD EPYC), summing to 30 s.", "Together these used 22 vCPU-minutes."]}}